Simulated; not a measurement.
{"formula": "La2Rh3PtAs4", "space_group": "P-4m2", "property": "plasma frequency and Fermi velocity", "method": {"name": "r²SCAN", "program": "The DFT code and BoltzTraP2 26.3.1", "known_error": "In our tests on 28 metals, its plasma frequencies missed the measured ones by 13% in the median and were mostly too high, most of all in the magnets Fe and FeSn, at 1.7 and 2.6 times the measured."}, "notes": ["BoltzTraP2 interpolated the bands from 2420 irreducible k-points. The sums over the Fermi surface are at 300 K, without spin–orbit coupling. The plasma frequency is Drude's, unscreened. All electrons are taken to have one mean free path λ, which isn't calculated. Correlations that make electrons heavier are left out.", "These are the figures of the magnetic order that is given, and can change much with that order.", "The remaining notes are on the crystal's structure and ground state.", "The magnetic orders were compared without spin–orbit coupling, which is strong on Rh, and can change which is lowest."], "caution": "The crystal's structure or ground state is in some doubt; see the notes after the results.", "values": {"plasma_frequency_eV": 3.18, "rms_fermi_velocity_1e5_m_per_s": 3.66, "resistivity_times_mean_free_path_1e-16_ohm_m2": 19.9, "lowest_plasma_frequency_eV": 2.06, "highest_plasma_frequency_eV": 3.61, "resistivity_times_mean_free_path_along_best_axis_1e-16_ohm_m2": 15.6, "resistivity_times_mean_free_path_along_worst_axis_1e-16_ohm_m2": 44.3}, "structure": {"cell": {"a": 4.366, "c": 9.892}, "sites": [["La", "2g", 0, 0.5, 0.2543], ["Rh", "1a", 0, 0, 0], ["Rh", "2g", 0, 0.5, 0.6139], ["Pt", "1b", 0.5, 0.5, 0], ["As", "1c", 0.5, 0.5, 0.5], ["As", "1d", 0, 0, 0.5], ["As", "2g", 0, 0.5, 0.8612]], "relaxed_in": "r²SCAN", "starting_structure": "a calculated one from the Alexandria database"}, "ground_state": {"method": "r²SCAN", "program": "dft", "energy_above_hull_meV_per_atom": 34, "magnetic_order": "antiferromagnetic", "kind_of_order_is_decided_in_this_method": false}, "notes_on_the_results": {"notes": ["The plasma frequency is 3.61 eV in the ab plane and 2.06 along c, with a root mean square of 3.18. On their own k-mesh, these sums have 0.54 states per eV and atom at the Fermi level.", "The resistivity times λ is 15.6 × 10⁻¹⁶ Ω m² in the ab plane and 44.3 along c, with a harmonic mean of 19.9.", "The remaining notes are on the crystal's structure and ground state.", "The magnetic order is undecided, since the lowest states are too close to rank with confidence. DFT often gives a metal weak moments that the real one lacks, so this one's may not be real."]}, "run_times": {"this_property": ["r²SCAN single point with band energies, 20 runs (20 atoms, 256 k-points, spin-polarised): from 50 s (bands at 40 k-points) to 4.3 min (bands at 320 k-points) on 16 vCPUs (AMD EPYC), summing to 62 min.", "BoltzTraP2, band interpolation and Boltzmann transport, 6 runs (20 atoms, 22 bands): from 4 s (40 irreducible k-points) to 56 s (2,420 irreducible k-points) on 4 vCPUs (AMD EPYC), summing to 92 s.", "Together these used 17 vCPU-hours."]}}